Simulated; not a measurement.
{"formula": "C3H6LiO7P", "space_group": "P-1", "property": "spin–orbit splittings at the band edges", "method": {"name": "r²SCAN with spin–orbit coupling", "program": "dft", "known_error": "In our tests on 11 semiconductors with no atom heavier than tellurium, r²SCAN's split-off energies were typically 5% under the measured ones (in Carrier and Wei, arXiv:cond-mat/0403409), while its gaps are usually too narrow, and its spin splittings have had only one test against measurement (Sakano et al., arXiv:1205.3005)."}, "notes": ["The bands, and so the gap, were made self-consistent with spin–orbit coupling, with no atom moved.", "The crystal has an inversion, which with time reversal keeps every level twofold, so no band's spins are split.", "Coordinates of k are in the reciprocal axes of the conventional cell.", "The remaining notes are on the crystal's structure and ground state.", "The gap in r²SCAN+rVV10 is typically 20 to 30% too narrow, by our tests."], "values": {"r²SCAN_gap_without_the_coupling_eV": 3.7, "r²SCAN_gap_with_the_coupling_eV": 3.7, "valence_top_at": "near k = (0.42, 0.42, −0.33)", "conduction_bottom_at": "zone-boundary point k = (0.5, 0, 0)", "valence_spin_splitting_meV": 0, "valence_spin_splitting_coefficient_α_eV_Å": 0, "conduction_spin_splitting_meV": 0, "conduction_spin_splitting_coefficient_α_eV_Å": 0}, "structure": {"cell": {"a": 5.178, "b": 5.524, "c": 11.617, "alpha": 95.1, "beta": 90.42, "gamma": 94.99}, "sites": [["Li", "2i", 0.0142, 0.1772, 0.4304], ["H", "2i", 0.0054, 0.9025, 0.8929], ["H", "2i", 0.2663, 0.0656, 0.2077], ["H", "2i", 0.2588, 0.7154, 0.74], ["H", "2i", 0.4028, 0.071, 0.6802], ["H", "2i", 0.4428, 0.6988, 0.6339], ["H", "2i", 0.493, 0.2937, 0.0078], ["C", "2i", -0.0026, 0.2464, 0.8332], ["C", "2i", 0.0946, 0.9847, 0.1606], ["C", "2i", 0.228, 0.358, 0.9009], ["P", "2i", 0.2662, 0.6612, 0.3514], ["O", "2i", 0.103, 0.588, 0.2308], ["O", "2i", 0.1412, 0.8593, 0.4205], ["O", "2i", 0.2778, 0.4206, 0.4], ["O", "2i", 0.292, 0.5796, 0.9042], ["O", "2i", 0.298, 0.7871, 0.6679], ["O", "2i", 0.3496, 0.2056, 0.9563], ["O", "2i", 0.4544, 0.2511, 0.6873]], "relaxed_in": "r²SCAN+rVV10", "starting_structure": "a measured one from the Crystallography Open Database"}, "ground_state": {"method": "r²SCAN+rVV10", "program": "dft", "energy_above_hull_meV_per_atom": 126, "magnetic_order": "none"}, "notes_on_the_results": {"notes": ["Without the coupling, neither edge is a threefold level that lies clear of the other bands, so no split-off energy is given."]}, "run_times": {"this_property": ["r²SCAN single point, 2 runs (36 atoms): 8 s (32 k-points) and 13 s (140 k-points) on 16 vCPUs (AMD EPYC).", "r²SCAN single point with band energies, 3 runs (36 atoms, 32 k-points): from 8 s (bands at 15 k-points) to 17 s (bands at 135 k-points) on 16 vCPUs (AMD EPYC), summing to 38 s.", "r²SCAN+SOC single point with band energies (36 atoms, 32 k-points, with a search for the band edges over many further k-points): 19 s on 16 vCPUs (AMD EPYC).", "Together these used 21 vCPU-minutes."]}}